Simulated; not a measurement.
{"formula": "InAlTe3", "space_group": "P2_1/c", "property": "relaxed structure and formation energy", "method": {"name": "r²SCAN+rVV10", "program": "dft"}, "notes": ["A learned potential took the relaxation's first steps, and DFT finished it. No distortion of lower symmetry was looked for, except any that an order of spins or orbitals brings, so the crystal may be unstable against one.", "The values with spin–orbit coupling rest on a further run, with no atom moved. All the others leave it out.", "The hull is built from a list of measured and predicted phases of these elements, in the same method. Most of those were relaxed by a learned potential and then loosely by DFT, which in a few left the potential's cell as it was.", "A label such as Te1 counts that element's sites, in the structure's order.", "The formation energy is relative to fcc In, fcc Al and trigonal Te.", "Without spin–orbit coupling, a narrow gap in r²SCAN+rVV10 of a compound of Sb, Te, Hg or Tl can be too wide as well as too narrow.", "With spin–orbit coupling a gap in r²SCAN+rVV10 is usually too narrow, so it needn't be nearer the real one than the gap without."], "structure": {"cell": {"a": 7.444, "b": 8.14, "c": 13.379, "beta": 123.32}, "sites": [["In", "4e", 0.074, 0.2452, 0.4971], ["Al", "4e", 0.2849, 0.5317, 0.859], ["Te", "4e", 0.0975, 0.0447, 0.6772], ["Te", "4e", 0.2728, 0.547, 0.661], ["Te", "4e", 0.4464, 0.2485, 0.4815]], "relaxed_in": "r²SCAN+rVV10", "before_relaxation": {"source": "a calculated one from the Alexandria database", "space_group": "P2_1/c", "cell": {"a": 7.545, "b": 8.339, "c": 13.526, "beta": 122.95}, "sites": [["In", "4e", 0.0637, 0.24, 0.4896], ["Al", "4e", 0.2886, 0.5342, 0.8599], ["Te", "4e", 0.092, 0.0526, 0.6752], ["Te", "4e", 0.2699, 0.5443, 0.6601], ["Te", "4e", 0.4408, 0.2443, 0.4788]]}}, "values": {"formation_energy_eV_per_atom": -0.44, "energy_above_hull_meV_per_atom": 33, "cohesive_energy_eV_per_atom": 3.22, "band_gap_eV": 0.93, "gap_is_direct": false, "least_direct_gap_eV": 0.98, "density_g_per_cm3": 5.14, "volume_Å3_per_atom": 33.87, "magnetic_order": "none", "formation_energy_with_spin_orbit_eV_per_atom": -0.433, "band_gap_with_spin_orbit_eV": 0.79, "least_direct_gap_with_spin_orbit_eV": 0.79, "dimensions_of_bonding": 3, "is_polar": false, "nearest_neighbours_Å": {"Al–Te": 2.6, "In–Te": 2.83}, "neighbours": {"In": "5 Te at 2.83 to 3.08 Å [InTe₅ trigonal bipyramid]", "Al": "4 Te at 2.60 to 2.68 Å [AlTe₄ tetrahedron, angles 101 to 115°]", "Te1": "1 Al at 2.61 Å and 2 In at 2.84 and 3.06 Å", "Te2": "1 Al at 2.60 Å and 2 In at 2.83 and 3.08 Å", "Te3": "2 Al at 2.64 and 2.68 Å and 1 In at 2.89 Å"}, "shortest_distances_of_other_pairs_Å": {"Al–Al": 3.39, "In–Al": 3.76}, "lowest_mixture_of_other_formulas": [{"formula": "Al2Te3", "space_group": "P2_1/c", "share_of_atoms": 0.5, "formation_energy_eV_per_atom": -0.526, "structure_is_from": "the Materials Project"}, {"formula": "In2Te3", "space_group": "Cc", "share_of_atoms": 0.5, "formation_energy_eV_per_atom": -0.42, "structure_is_from": "our own calculations"}], "energy_above_that_mixture_meV_per_atom": 33}, "notes_on_the_results": {"notes": ["Through its 5 Te, In shares edges with 2 In and 1 Al, and corners with 4 Al. Through its 4 Te, Al shares edges with 1 In and 1 Al, and corners with 4 In.", "Another structure of this formula, one from our own calculations in space group Cc, lies 32 meV per atom below the crystal. That structure has a formation energy of −0.472 eV per atom and 33.9 Å³ per atom, and is listed with 10 atoms in its primitive cell. On its own mesh of k-points, that structure's gap is 1.4 eV in r²SCAN+rVV10.", "No moments survive from a start with parallel spins.", "The band gap is indirect, from a point near k = (0, 0.2, 0) to Γ. At their nearest, the two edges' k-points lie 0.15 Å⁻¹ apart. The least direct gap lies at a point near k = (0, 0.07, 0). Here k is in the reciprocal axes of the conventional cell."], "on_the_method": {"known_error": "On compounds with a large volume per atom in our tests, it missed measured formation enthalpies by 0.06 eV per atom and volumes by 1.7% on average. Its competing phases and elements may have used any of our builds. Put on one zero, their energies agreed within 0.13 meV per atom in nine of ten, but about one magnetic run in fifty ended in another state."}}, "run_times": {"relaxation_and_ground_state": ["The learned potential PET-MAD, first guess at the structure, which DFT may not use (20 atoms): 15 s on 4 vCPUs (AMD EPYC).", "r²SCAN+rVV10 single point, 2 runs (20 atoms): 12 s (18 k-points, spin-polarised) and 13 s (60 k-points) on 16 vCPUs (AMD EPYC).", "r²SCAN+rVV10 single point (20 atoms, 24 k-points): 26 s on 4 vCPUs (AMD EPYC).", "r²SCAN+rVV10 relaxation, 2 runs (20 atoms): 11 s (36 k-points, 2 steps) and 16 s (18 k-points, 8 steps) on 16 vCPUs (AMD EPYC).", "r²SCAN+rVV10 single point with band energies, 3 runs (20 atoms, 36 k-points): from 10 s (bands at 9 k-points) to 33 s (bands at 93 k-points) on 16 vCPUs (AMD EPYC), summing to 59 s.", "r²SCAN+rVV10+SOC single point with band energies, 2 runs (20 atoms, 24 k-points): 28 s (with a search for the band edges over many further k-points) and 31 s (bands at 16 k-points) on 16 vCPUs (AMD EPYC).", "Together these used 48 vCPU-minutes."]}}